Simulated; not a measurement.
{"formula": "V3GeN", "space_group": "Cmcm", "property": "electron–phonon coupling and superconductivity", "method": {"name": "An attempt at harmonic phonons and their coupling to the electrons by linear response in r²SCAN, without spin–orbit coupling", "program": "dft", "known_error": "In our tests, several metals that have been made had an imaginary phonon in PBEsol, and of the 48 that didn't, three had one in r²SCAN."}, "values": {"electron_phonon_coupling_lambda": null, "superconducting_temperature_K": null}, "structure": {"cell": {"a": 3.031, "b": 10.037, "c": 7.709}, "sites": [["V", "4c", 0, 0.0359, 0.25], ["V", "8f", 0, 0.3734, 0.0459], ["Ge", "4c", 0, 0.7421, 0.25], ["N", "4a", 0, 0, 0]], "relaxed_in": "r²SCAN", "starting_structure": "a calculated one from the Materials Project"}, "ground_state": {"method": "r²SCAN", "program": "dft", "energy_above_hull_meV_per_atom": 15, "magnetic_order": "none"}, "notes_on_the_results": {"notes": ["No value is given. In r²SCAN it has an imaginary harmonic phonon, of 8.4i meV at q = (0.33, 1, 0) in the reciprocal axes of the cell that is given. The crystal may distort, or be held by its atoms' own motion, or the functional may be wrong. In that phonon, V has 75% of the atoms' mean square displacement and Ge 19%. That displacement is 77% along b and 20% along a. Of the mean square motion between V and its nearest neighbours (N), 5% is along the bonds and the rest across them."]}, "run_times": {"this_property": ["r²SCAN single point, 2 runs (10 atoms): 6 s (96 k-points) and 18 s (800 k-points) on 4 vCPUs (Intel Xeon 6975P-C).", "r²SCAN relaxation (10 atoms, 320 k-points, 6 steps): 11 s on 16 vCPUs (AMD EPYC).", "r²SCAN DFPT electron–phonon coupling with its ground state, Boltzmann resistivity and Eliashberg equations, stopped early after an imaginary phonon (10 atoms, 324 k-points, 12-point q-mesh): 1.7 min on 60 vCPUs (AMD EPYC).", "Together these used 1.7 vCPU-hours."]}}